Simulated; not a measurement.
{"formula": "Li4BiSc3S8", "space_group": "R-3m", "property": "Bader charges", "method": {"name": "r²SCAN, with Bader's analysis of the density", "program": "our DFT code", "known_error": "In our tests on over 100 crystals, our DFT code's and VASP's mean charges of an element differed by 0.01 e in the median, and by about 0.3 e at most, in perchlorates, where our DFT code's match a calculation with all the electrons."}, "notes": ["Sites are numbered by element in the order of the structure's list, and are given only where an element's atoms differ by 0.05 e or more.", "A Bader charge is not an oxidation state: in a salt it's usually smaller, and in an alloy it also counts how the atoms share the space.", "Our own script averages the atoms' charges, and gives any maximum of the density on a bond between two like atoms of a non-metal or metalloid to those atoms.", "The values leave out spin–orbit coupling."], "caution": "The crystal's structure or ground state is in some doubt; see the notes after the results.", "values": {"mean_charges_e": {"Li": 0.91, "Bi": 1.41, "Sc": 1.88, "S": -1.34}, "charges_of_unlike_sites_e": {"S1": -1.41, "S2": -1.31}, "mean_basin_volumes_Å3": {"Li": 3.8, "Bi": 19.6, "Sc": 10.2, "S": 29.6}}, "structure": {"cell": {"a": 7.554, "c": 18.369}, "sites": [["Li", "3a", 0, 0, 0], ["Li", "9e", 0.5, 0, 0], ["Bi", "3b", 0, 0, 0.5], ["Sc", "9d", 0.5, 0, 0.5], ["S", "6c", 0, 0, 0.2457], ["S", "18h", 0.1581, 0.8419, 0.0849]], "relaxed_in": "r²SCAN", "starting_structure": "a calculated one from the Alexandria database"}, "ground_state": {"method": "r²SCAN", "program": "our DFT code", "energy_above_hull_meV_per_atom": 21, "magnetic_order": "none"}, "notes_on_the_results": {"notes": ["The remaining notes are on the crystal's structure and ground state.", "Spin–orbit coupling narrows the gap in r²SCAN little, if at all. In our tests on such compounds of Pb, Bi or Po, that gap was typically 20 to 30% narrower than HSE06's, which may itself be too wide."]}, "run_times": {"this_property": ["Our DFT code, r²SCAN single point with Bader charges (16 atoms, 5×5×5 k-mesh): 29 s on 4 vCPUs (Intel Xeon)."]}}